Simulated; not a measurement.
{"formula": "CaMgB14", "space_group": "Imma", "property": "elastic stiffness", "method": {"name": "r²SCAN, from the stresses under strains of about 1% with the atoms relaxed, at 0 K", "program": "dft", "known_error": "In our tests of r²SCAN on semiconductors and insulators without moments, the bulk modulus was typically 6% from the measured one (167 crystals), and the shear modulus 4%, mostly too high (57)."}, "notes": ["The constants are the independent ones, in Voigt's notation, with x along a and y in the plane of a and b.", "The first three moduli are a polycrystal's, as Hill's means of Reuss's and Voigt's bounds, and they give the sound speeds and the Debye temperature. The hydrostatic bulk modulus is a single crystal's, in the limit of zero pressure. The minimum conductivity is Cahill's estimate of what vibrations alone would carry in the same solid fully disordered, at high temperature, and isn't the crystal's.", "An elastically stable crystal can still have unstable vibrations.", "The remaining notes are on the crystal's structure and ground state.", "The gap in r²SCAN is typically 20 to 30% too narrow, by our tests."], "values": {"bulk_modulus_GPa": 189, "shear_modulus_GPa": 211, "young_modulus_GPa": 461, "poisson_ratio": 0.09, "elastically_stable": true, "elastic_constants_GPa": {"C11": 507, "C12": 53.5, "C13": 57.3, "C22": 398, "C23": 47.8, "C33": 491, "C44": 201, "C55": 238, "C66": 206}, "density_g_per_cm3": 2.75, "hydrostatic_bulk_modulus_GPa": 188, "bulk_modulus_bounds_GPa": [188, 190], "shear_modulus_bounds_GPa": [210, 211], "universal_anisotropy_index": 0.05, "bulk_over_shear_modulus": 0.9, "young_moduli_along_x_y_z_GPa": [494, 389, 480], "linear_compressibilities_along_x_y_z_per_TPa": [1.56, 2.1, 1.65], "longitudinal_sound_speed_km_per_s": 13.1, "transverse_sound_speed_km_per_s": 8.75, "mean_sound_speed_km_per_s": 9.56, "debye_temperature_K": 1415, "minimum_lattice_thermal_conductivity_W_per_m_K": 4.2}, "structure": {"cell": {"a": 5.929, "b": 10.632, "c": 8.256}, "sites": [["Ca", "4e", 0, 0.25, 0.6395], ["Mg", "4c", 0.25, 0.25, 0.25], ["B", "8h", 0, 0.0829, 0.1716], ["B", "8h", 0, 0.1374, 0.3763], ["B", "8h", 0, 0.1654, 0.973], ["B", "16j", 0.158, 0.0599, 0.8392], ["B", "16j", 0.2482, 0.0772, 0.0455]], "relaxed_in": "r²SCAN", "starting_structure": "a calculated one from the Alexandria database"}, "ground_state": {"method": "r²SCAN", "program": "dft", "energy_above_hull_meV_per_atom": 22, "magnetic_order": "none"}, "run_times": {"this_property": ["r²SCAN relaxation in a fixed cell for the elastic constants, 6 runs (32 atoms, 75 k-points): from 14 s to 24 s (both of those: 4 steps) on 16 vCPUs, summing to 1.8 min."]}}